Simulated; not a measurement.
{"material": "amorphous Si₆₇B₃₃ oxynitride with 14% N", "nominal_atomic_percent": {"B": 12.15, "N": 8.84, "O": 54.32, "Si": 24.68}, "how_its_cells_were_made": "The learned potential PET-MAD-S 1.6 cooled 6 melts of about 101 atoms (starting temperature 4100 to 4500 K) at 110 to 120 K/ps, with its pressure corrected to DFT's, to 45% of their starting temperature, and then to 300 K in a few ps. VASP, in r²SCAN+rVV10 without spin, then relaxed each glass's atoms and volume at 0 K. Springs kept the hot anions from pairing. So fast a quench leaves more disorder than a real glass has, and the composition may really crystallise or unmix.", "caution": "Some of these results are doubtful; see the notes after them.", "cell": "Number 5 of 6. One cell's values scatter about the glass's.", "atoms_in_the_cell": {"B": 11, "N": 9, "O": 53, "Si": 25}, "structure": {"method": "A learned potential's quench, last relaxed in r²SCAN+rVV10 by our DFT code.", "cubic_cell_side_angstrom": 11.177, "positions_angstrom": {"B": [[5.99, 4.42, 3.12], [6.04, 9.21, 0.97], [2.16, 3.65, 0.79], [6.39, 10.13, 7.09], [11.11, 4.23, 2.22], [8.62, 4.6, 2.99], [7.24, 3.02, 1.65], [2.36, 1.34, 10.99], [0.16, 3.17, 8.81], [0.51, 1.77, 1.27], [3.76, 3.01, 10.03]], "N": [[7.9, 1.77, 1.96], [2.51, 9.06, 10.27], [9.81, 3.76, 2.57], [5.29, 3.39, 3.91], [7.36, 10.51, 7.84], [7.34, 4.15, 2.57], [9.74, 0.5, 8.77], [2.79, 2.72, 11.12], [7.63, 5.07, 7.17]], "O": [[0.47, 7.66, 9.14], [8.28, 8.17, 3.61], [4.78, 8.78, 1.28], [4.91, 2.27, 9.96], [10.51, 1.34, 1.68], [10.0, 10.02, 4.19], [7.62, 3.18, 5.24], [2.84, 0.58, 10.03], [6.63, 6.76, 4.99], [5.46, 1.43, 5.35], [6.41, 3.21, 0.6], [3.51, 3.94, 9.1], [5.46, 0.93, 2.66], [9.86, 4.58, 6.4], [0.6, 2.11, 8.06], [8.58, 2.43, 7.44], [2.55, 5.52, 7.23], [9.56, 9.01, 8.35], [2.73, 7.23, 2.34], [7.63, 10.67, 3.3], [6.4, 10.56, 0.99], [7.03, 8.33, 0.65], [2.59, 6.3, 9.69], [3.46, 8.01, 6.8], [5.45, 5.66, 2.97], [9.58, 6.39, 8.48], [3.6, 10.34, 8.06], [9.26, 9.47, 1.6], [5.1, 6.1, 7.73], [1.34, 0.94, 0.66], [6.33, 4.33, 9.34], [5.42, 9.72, 6.33], [5.52, 3.64, 6.83], [8.82, 5.66, 3.8], [0.9, 4.31, 8.98], [7.66, 2.05, 9.84], [2.93, 9.87, 2.89], [10.12, 3.1, 9.47], [4.15, 6.02, 5.25], [9.04, 7.12, 5.95], [1.0, 0.16, 4.01], [8.33, 10.12, 10.37], [10.89, 0.31, 6.29], [1.09, 10.68, 8.42], [4.7, 8.11, 3.76], [0.87, 3.2, 1.48], [2.57, 4.89, 1.05], [0.5, 5.44, 2.38], [3.26, 1.22, 3.85], [2.98, 10.27, 5.47], [1.06, 7.04, 0.39], [9.84, 1.46, 4.14], [9.42, 7.78, 10.7]], "Si": [[6.36, 2.95, 10.18], [3.8, 6.43, 6.78], [8.18, 6.93, 4.58], [6.88, 0.37, 2.16], [2.33, 5.03, 8.76], [6.01, 2.98, 5.45], [9.09, 5.93, 7.05], [6.1, 4.84, 7.81], [4.79, 1.73, 3.87], [8.69, 10.31, 8.8], [1.73, 7.64, 10.16], [10.72, 0.2, 4.71], [9.44, 2.05, 2.67], [0.03, 0.56, 7.88], [8.52, 8.92, 0.25], [2.56, 10.93, 4.06], [8.83, 9.59, 3.17], [3.74, 8.52, 2.5], [3.81, 9.58, 6.67], [8.47, 3.72, 6.52], [1.73, 6.22, 1.56], [9.0, 2.01, 8.94], [2.47, 10.33, 9.27], [10.07, 7.74, 9.21], [5.2, 6.66, 4.23]]}}, "density": {"method": "The volume that VASP's r²SCAN+rVV10 gave after the learned potential's quench.", "known_error": "It was 4% from the measured density (root mean square) in 45 oxide glasses and dense films.", "g_per_cm3": 2.13}, "thermal_conductivity": {"method": "Calculated by the harmonic theory of Allen and Feldman, in r²SCAN+rVV10 without spin, by our plane-wave PAW DFT code. That relaxed the cell's atoms again at its volume, to 0.003 eV/Å, and found its force constants by perturbation theory, at 500 eV and Γ. They were interpolated to 4×4×4 wavevectors, with the long-ranged forces of the Born charges. A mode's diffusivity sums its couplings to the others by the heat flux, and we gave that sum's delta function a Gaussian's standard deviation of 1.7 meV, which is four spacings of the lower half of the modes. The modes have Bose–Einstein statistics, and the structure is frozen at every temperature. Anharmonicity, the long free paths of sound waves, any electrons' heat and a film's interfaces are left out.", "known_error": "It usually reads low, and it failed its check on films. For about 55 bulk oxide glasses at room temperature, it gave a median 0.8 of the measured value, and 0.65 to 1.1 for eight in ten. About a quarter of those were measured as diffusivities, which we multiplied by our own heat capacities. For 19 oxide and nitride films the median was 0.8 too, but that range was 0.5 to 1.6, and it predicted the changes between one laboratory's films no better than assuming none. In–Zn and In–Ga–Zn oxides read 0.45 to 0.75, and no oxide of Hf or Zr could be checked. Other temperatures are nearly unchecked, and the cold values can be much lower still, as Si₃N₄'s was at 100 K.", "at_300_k_w_per_m_k": 0.859, "along_x_y_and_z_at_300_k_w_per_m_k": [0.912, 0.925, 0.739], "by_temperature_w_per_m_k": {"100 K": 0.405, "150 K": 0.575, "200 K": 0.698, "250 K": 0.789, "300 K": 0.859, "400 K": 0.955, "500 K": 1.02, "600 K": 1.06}}, "dielectric_response": {"method": "Perturbation theory in r²SCAN+rVV10 by our DFT code, on a shifted 2×2×2 mesh, with the ions' part from the harmonic modes at Γ. One soft mode can dominate that part in a cell.", "known_error": "These weren't themselves checked against measurements. In 356 oxide cells both constants were a median 2% above those of a method in VASP, whose static constant erred by about 25% against measured oxides. That one was 1.6 to 1.8 times too high for five of nine films with much La or Zr, and only 0.4 to 0.6 of the four highest measured constants, those of Nb₂O₅, SrTa₂O₆, LaLuO₃ and a bismuth borate.", "electronic_dielectric_constant": 2.28, "static_dielectric_constant": 3.88, "mean_born_charges_e": {"B": 2.07, "N": -1.85, "O": -1.63, "Si": 3.21}}, "notes_on_the_results": {"caution": ["In this cell, as last relaxed in r²SCAN+rVV10 by our DFT code, boron has only two neighbours within 2 Å at 1 of 11 sites. The learned potential's fast quench often leaves such atoms, which a real glass needn't have. In r²SCAN+rVV10, cells with them typically have a harmonic mode at 1,800 to 2,100 cm⁻¹, which cells without them lack."]}, "run_times": ["r²SCAN+rVV10 relaxation, perturbation theory with a field and Allen–Feldman sums in our DFT code (98 atoms): 400 s on 16 vCPUs (AMD EPYC)."]}